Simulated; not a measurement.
{"formula": "PrNi2", "space_group": "Fd-3m", "property": "Raman spectrum", "method": {"name": "harmonic modes at Γ, from force constants by perturbation theory in r²SCAN", "program": "Our DFT code, with our own scripts for the modes and their symmetries", "known_error": "In our tests on 8 metals, half of 23 measured Raman lines were met within 2.1%, but three were 13 to 15% off."}, "notes": ["The lines' areas aren't calculated.", "The k-points can move a metal's low modes far: in our tests a denser mesh raised one by half in one metal, and made a large imaginary one real in another.", "Our tests of these vibrations against measurement had no crystal with a partly filled 4f shell in the core.", "The remaining notes are on the crystal's structure and ground state.", "A real form can lie above another if it is made at high pressure or temperature. DFT can also misrank two forms, as r²SCAN puts rutile above anatase, and hcp Co above bcc.", "Pr is calculated as trivalent, with its 4f electrons held in the core, so their moment and levels are left out. Its PAW file is pslibrary's, regenerated with an added f projector that was set by agreement with VASP."], "caution": "Some of these results are doubtful; see the notes after them.", "structure": {"origin_choice": 2, "cell": {"a": 7.301}, "sites": [["Pr", "8a", 0.125, 0.125, 0.125], ["Ni", "16d", 0.5, 0.5, 0.5]], "relaxed_in": "r²SCAN", "starting_structure": "a calculated one from the Materials Project"}, "values": {"lines_allowed_by_symmetry": 1, "strongest_line_cm-1": 142, "strongest_line_percent_of_area": null, "strongest_line_efficiency_1e-9_per_cm_per_sr": null, "total_efficiency_1e-9_per_cm_per_sr": null, "lines": [{"frequency_cm-1": 142, "symmetry": "T2g", "kinetic_energy_and_motion": "Pr 100%"}], "optical_modes_by_where_symmetry_allows_them": {"Raman": "T2g", "infrared": "2T1u", "neither Raman nor infrared": "A2u + Eu + T2u"}}, "ground_state": {"method": "r²SCAN", "program": "our DFT code", "energy_above_hull_meV_per_atom": 32, "magnetic_order_without_4f_moments": "none"}, "notes_on_the_results": {"notes": ["In r²SCAN the crystal has no gap, so any laser would be in resonance.", "A separate calculation of its harmonic spectrum, by frozen waves, found no imaginary mode at its own wavevectors.", "The remaining notes are on the crystal's structure and ground state.", "The crystal lies 32 meV per atom above another structure of this formula, one from Alexandria in space group P6/mmm."]}, "run_times": {"this_property": ["Our DFT code, r²SCAN DFPT Γ-point phonons with their ground state (6 atoms, 1,024 k-points): 4.5 min on 16 vCPUs (Intel Xeon)."]}}